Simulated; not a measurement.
{"formula": "La8CoRuIr2", "space_group": "P2/m", "property": "electric field gradients and quadrupole couplings", "method": {"name": "r²SCAN", "program": "dft", "known_error": "These runs use's own PAW data, which differ from the ground state's."}, "notes": ["The gradients are for atoms at rest. Vzz is the tensor's principal value of largest size. A coupling is the size of eQVzz/h, for the isotope's tabulated quadrupole moment Q (Stone, IAEA, INDC(NDS)-0833, 2021). A site's number counts its element's sites in the structure's order.", "Spin–orbit coupling is left out, which can move the gradients at and beside Ir. In our tests it moved some heavy elements' by next to nothing, and Bi's in Bi₂Se₃ by over half.", "The remaining notes are on the crystal's structure and ground state.", "r²SCAN puts the magnetic metals Cr, Fe and Co too low in energy beside many of their compounds, so one that has been made can seem unstable, most of all where that element is among its competing phases."], "caution": "Some of these results are doubtful; see the notes after them.", "structure": {"cell": {"a": 6.733, "b": 8.526, "c": 6.774, "beta": 90.73}, "sites": [["La", "2m", 0.2847, 0, 0.6792], ["La", "2n", 0.2845, 0.5, 0.6775], ["La", "4o", 0.2068, 0.2451, 0.1718], ["Co", "1a", 0, 0, 0], ["Ru", "1b", 0, 0.5, 0], ["Ir", "2l", 0.5, 0.2487, 0.5]], "relaxed_in": "r²SCAN", "starting_structure": "a calculated one from the Alexandria database"}, "values": {"sites": {"La1": {"Vzz_1e21_V_per_m2": 5.46, "asymmetry": 0.45, "isotope": "139La", "quadrupole_coupling_size_MHz": 27.2, "highest_NQR_line_MHz": 5.71}, "La2": {"Vzz_1e21_V_per_m2": 4.98, "asymmetry": 0.19, "isotope": "139La", "quadrupole_coupling_size_MHz": 24.8, "highest_NQR_line_MHz": 5.3}, "La3": {"Vzz_1e21_V_per_m2": 2.55, "asymmetry": 0.75, "isotope": "139La", "quadrupole_coupling_size_MHz": 12.7, "highest_NQR_line_MHz": 2.56}, "Co": {"Vzz_1e21_V_per_m2": -3.0, "asymmetry": 0.96, "isotope": "59Co", "quadrupole_coupling_size_MHz": 30.5, "highest_NQR_line_MHz": 5.88}, "Ru": {"Vzz_1e21_V_per_m2": 5.1, "asymmetry": 0.24, "isotope": "101Ru", "quadrupole_coupling_size_MHz": 56.7, "highest_NQR_line_MHz": 16.8}, "Ir": {"Vzz_1e21_V_per_m2": -11.2, "asymmetry": 0.96, "Vzz_axis": "towards a neighbouring La", "isotope": "191Ir", "quadrupole_coupling_size_MHz": 221, "highest_NQR_line_MHz": 126}}}, "ground_state": {"method": "r²SCAN", "program": "dft", "energy_above_hull_meV_per_atom": 47, "magnetic_order": "none"}, "notes_on_the_results": {"notes": ["By Löwdin's projections in the DFT code, Ir's d orbitals hold 8.11 electrons, and dxy + dx²−y² − (dxz + dyz)/2 − dz² is +0.02, with z along the axis of Vzz. These counts move charge from anions to cations, so they compare only between sites with like neighbours, and to about 0.03 electron. A positive imbalance makes Vzz more positive, but uneven p orbitals, which aren't counted, often outweigh it.", "The gradient at Ir is less sure than the known error says.", "At La1, La2, La3, Co and Ru, a coarser mesh of k-points may change the gradient by up to a quarter, or by 0.04 × 10²¹ V/m² where it is small.", "Where the asymmetry is near 1, Vzz's sign and axis say little."]}, "run_times": {"this_property": ["r²SCAN single point with electric field gradients (12 atoms, 490 k-points): 4.1 min on 4 vCPUs (Intel Xeon).", "r²SCAN single point with electric field gradients on a coarser k-mesh as a check (12 atoms, 240 k-points): 99 s on 4 vCPUs (Intel Xeon).", "r²SCAN single point (12 atoms, 240 k-points): 27 s on 16 vCPUs (AMD EPYC).", "Together these used 30 vCPU-minutes."]}}